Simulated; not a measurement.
{"formula": "Sc2CrVO6", "space_group": "R3", "property": "phonon spectrum", "method": {"name": "harmonic phonons by finite displacements in r²SCAN+U", "program": "The DFT code for the forces and phonopy 4.13 for the interpolation, with our own scripts for the force constants and sums", "known_error": "In our tests of r²SCAN on magnetic insulators, mostly with a U, the highest optical frequency at Γ, without any longitudinal shift, was typically 1% from the measured one and at worst 35% (17 crystals), and the entropy, which lacks the spins' part, up to 22% too low (4)."}, "notes": ["The force constants are from frozen waves at 4 distinct wavevectors, on a superlattice that is at least 10 Å across.", "The LO–TO splitting is from Born charges and ε∞ found by perturbation theory with PBEsol+U, on the crystal as relaxed in PBEsol+U, with a U of 2.8 eV on Cr and 2.4 eV on V, so the longitudinal modes and the highest frequency are less sure than the rest.", "The optical frequencies at Γ are without the shift of the longitudinal modes.", "The sums over the modes are given whether or not the crystal survives to each temperature, and leave out anharmonicity, thermal expansion and the spins' part.", "An instability between the calculated wavevectors could be missed, as could a weak one to a uniform strain.", "The Debye temperature is that of a Debye spectrum with the same mean frequency, and can lie far from the usual one, which rests on the sound waves.", "The dispersion's lines are in the reciprocal axes of the conventional cell, and run from Γ up to the wave that doubles the primitive cell. A point with * is interpolated, which is least sure for the lowest branches, and can make a real mode imaginary. At ζ = 0 the longitudinal modes have their shift for that direction.", "Wavevectors q are in the reciprocal axes of the conventional cell.", "The remaining notes are on the crystal's structure and ground state.", "In our tests on oxides, the gap in r²SCAN with a U missed measured ones by 0.5 eV on average, and was about as often too wide as too narrow.", "r²SCAN+U can choose the wrong magnetic order, or give one to a crystal that really has none."], "values": {"has_imaginary_modes": false, "highest_frequency_cm-1": 698, "optical_frequencies_at_gamma_cm-1": [220, 259, 259, 274, 280, 280, 303, 303, 337, 337, 355, 376, 376, 395, 415, 423, 423, 461, 461, 471, 503, 524, 524, 560, 560, 603, 663], "highest_longitudinal_frequency_at_gamma_cm-1": 692, "frequencies_at_zone_boundary_cm-1": {"q = (0, 0, 3/2)": [136, 136, 166, 166, 192, 204, 287, 296, 296, 303, 314, 314, 361, 361, 377, 377, 388, 397, 419, 419, 464, 464, 527, 527, 551, 551, 564, 575, 674, 698], "q = (0, 1/2, 1)": [140, 155, 182, 190, 199, 233, 246, 248, 266, 289, 314, 317, 328, 356, 382, 396, 399, 420, 440, 449, 472, 482, 493, 511, 515, 524, 600, 617, 649, 674], "q = (1/2, 0, 1/2)": [142, 148, 159, 163, 204, 218, 282, 293, 301, 307, 323, 327, 332, 344, 360, 371, 394, 413, 423, 438, 450, 466, 484, 509, 517, 537, 612, 620, 675, 682]}, "dispersion_cm-1": {"(ζ, 0, 0)": {"ζ = 0": [0, 0, 0, 220, 259, 261, 274, 280, 291, 303, 309, 337, 350, 355, 376, 382, 395, 415, 423, 431, 461, 471, 503, 518, 524, 560, 560, 603, 663, 692], "ζ = 3/4*": [120, 134, 186, 189, 201, 208, 253, 285, 293, 309, 313, 326, 338, 354, 366, 384, 395, 408, 427, 446, 463, 469, 504, 516, 526, 538, 586, 606, 668, 685], "ζ = 3/2": [140, 155, 182, 190, 199, 233, 246, 248, 266, 289, 314, 317, 328, 356, 382, 396, 399, 420, 440, 449, 472, 482, 493, 511, 515, 524, 600, 617, 649, 674]}, "(ζ, ζ, 0)": {"ζ = 0": [0, 0, 0, 220, 259, 261, 274, 280, 291, 303, 309, 337, 350, 355, 376, 382, 395, 415, 423, 431, 461, 471, 503, 518, 524, 560, 560, 603, 663, 692], "ζ = 1/3*": [156, 158, 165, 171, 193, 212, 246, 271, 296, 312, 318, 327, 343, 350, 364, 376, 408, 414, 433, 445, 462, 469, 482, 502, 515, 525, 616, 621, 667, 673], "ζ = 1/2": [140, 155, 182, 190, 199, 233, 246, 248, 266, 289, 314, 317, 328, 356, 382, 396, 399, 420, 440, 449, 472, 482, 493, 511, 515, 524, 600, 617, 649, 674]}, "(0, 0, ζ)": {"ζ = 0": [0, 0, 0, 220, 259, 259, 280, 280, 291, 303, 303, 337, 337, 376, 376, 394, 400, 416, 423, 423, 461, 461, 494, 524, 524, 560, 560, 602, 654, 687], "ζ = 3/4*": [77, 79, 137, 213, 215, 219, 278, 285, 301, 306, 314, 336, 348, 350, 381, 386, 388, 411, 420, 427, 456, 468, 525, 525, 525, 555, 558, 593, 666, 693], "ζ = 3/2": [136, 136, 166, 166, 192, 204, 287, 296, 296, 303, 314, 314, 361, 361, 377, 377, 388, 397, 419, 419, 464, 464, 527, 527, 551, 551, 564, 575, 674, 698]}}, "density_of_states": {"bin_width_cm-1": 40, "percent_of_modes": [0, 1, 2, 5, 8, 5, 6, 11, 10, 9, 10, 8, 9, 5, 2, 5, 5, 2]}, "mean_frequency_cm-1": 383, "mean_frequency_by_element_cm-1": {"Sc": 278, "Cr": 310, "V": 298, "O": 444}, "debye_temperature_of_the_mean_frequency_K": 734, "widest_gap_cm-1": 19, "branch_groups": [{"branches": 28, "range_cm-1": [0, 630], "kinetic_energy_percent": {"O": 58, "Sc": 21, "Cr": 10, "V": 10}}, {"branches": 2, "range_cm-1": [649, 698], "kinetic_energy_percent": {"O": 86}}], "zero_point_energy_meV_per_atom": 71.2, "vibrational_free_energy_meV_per_atom": {"50 K": 71, "100 K": 70, "200 K": 65, "298 K": 52, "600 K": -22, "1000 K": -175}, "vibrational_entropy_J_per_K_mol_atoms": {"50 K": 0.4, "100 K": 2.4, "200 K": 9.0, "298 K": 15.6, "600 K": 30.4, "1000 K": 42.5}, "isochoric_heat_capacity_J_per_K_mol_atoms": {"50 K": 1.1, "100 K": 5.4, "200 K": 14.0, "298 K": 18.6, "600 K": 23.1, "1000 K": 24.2}, "isochoric_specific_heat_at_298_K_J_per_g_K": 0.645, "mean_on_site_force_constant_N_per_m": {"Sc": 244, "Cr": 340, "V": 310, "O": 203}, "rms_displacement_along_one_axis_at_298_K_Å": {"Sc": 0.065, "Cr": 0.057, "V": 0.058, "O": 0.071}, "rms_displacement_along_one_axis_at_0_K_Å": {"Sc": 0.04, "Cr": 0.036, "V": 0.037, "O": 0.053}, "rms_displacement_by_axis_at_298_K_Å": {"Sc": {"c": 0.067, "perpendicular to c": 0.063}, "Cr": {"c": 0.059, "perpendicular to c": 0.056}, "V": {"c": 0.061, "perpendicular to c": 0.057}, "O": {"c": 0.074, "perpendicular to c": 0.069}}}, "structure": {"cell": {"a": 5.179, "c": 13.837}, "sites": [["Sc", "3a", 0, 0, 0], ["Sc", "3a", 0, 0, 0.4996], ["Cr", "3a", 0, 0, 0.7069], ["V", "3a", 0, 0, 0.2096], ["O", "9b", 0.0454, 0.6912, 0.7779], ["O", "9b", 0.0473, 0.3572, 0.2791]], "relaxed_in": "r²SCAN+U (U = 1 eV on Cr and 1 eV on V)", "starting_structure": "a calculated one from the Alexandria database"}, "ground_state": {"method": "r²SCAN+U", "program": "dft", "energy_above_hull_meV_per_atom": 36, "magnetic_order": "antiferromagnetic"}, "notes_on_the_results": {"notes": ["The zone's boundary is listed only where a wave doubles the cell. The softest mode there has 39% of its kinetic energy on Sc, 30% on O and 29% on Cr, and moves the atoms mostly perpendicular to c. Sc moves furthest.", "The forces are those of its calculated antiferromagnetic order at 0 K."]}, "run_times": {"this_property": ["r²SCAN+U single point, 93 runs (spin-polarised): from 16 s (20 atoms, 108 k-points) to 1.8 min (40 atoms, 54 k-points) on 16 vCPUs, summing to 1.8 h.", "PBEsol+U single point, 4 runs (20 atoms, spin-polarised): from 9 s (32 k-points, light settings) to 18 s (49 k-points) on 4 vCPUs (AMD EPYC), summing to 50 s.", "PBEsol+U single point (20 atoms, 196 k-points, spin-polarised): 9 s on 16 vCPUs (AMD EPYC).", "PBEsol+U search for the lowest filling of the orbitals, 2 runs (20 atoms, 16 k-points, spin-polarised, light settings): 6 to 46 s each on 4 vCPUs (AMD EPYC).", "PBEsol+U relaxation (20 atoms, 49 k-points, spin-polarised, 6 steps): 12 s on 16 vCPUs (AMD EPYC).", "PBEsol+U single point with band energies, 2 runs (20 atoms, 196 k-points, spin-polarised): 10 s (bands at 31 k-points) and 18 s (bands at 47 k-points) on 16 vCPUs (AMD EPYC).", "PBEsol+U DFPT permittivity and Born charges with their ground state (20 atoms, 81 k-points, further k-points of its own for the field's response, spin-polarised): 30 s on 16 vCPUs (AMD EPYC).", "phonopy, phonon spectrum and thermal properties from given force constants (10 atoms): 6 s on 4 vCPUs (AMD EPYC).", "phonopy, phonon density of states from given force constants (10 atoms): 4 s on 4 vCPUs (AMD EPYC).", "phonopy, phonon dispersion from given force constants (10 atoms): 2 s on 4 vCPUs (AMD EPYC).", "Together these used 30 vCPU-hours."]}}